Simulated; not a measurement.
{"formula": "Co2Rh7", "space_group": "P-31m", "property": "orbital make-up of the electronic states", "method": {"name": "r²SCAN, with Löwdin's projections of the states", "program": "our DFT code", "known_error": "In our tests on 61 crystals, our DFT code and VASP agreed within 0.05 eV on a centre and 1 point on a share nine times in ten, but another choice of orbitals often changes a share by 10 to 60% of itself, and typically moves a centre by 0.1 eV, or by 0.3 for an early metal's d and 0.7 for a metal's p."}, "notes": ["Our DFT code projects the states on free atoms' orbitals, made orthogonal by Löwdin's method, and our own script averages over energy, so counts and shares are approximate.", "A shell's centre is the mean energy of the middle 80% of its filled states, over all its element's atoms, and its marks are the means around their 10% and 90% points. Its count includes its share of the bonds, so a formally empty shell has one too.", "Energies are from the Fermi level, and states are counted down to −12 eV. A shell may have gaps between its marks, so its centre is a mean and needn't be a level. Weight in a distant band can pull a mark far out, and the centre too.", "Densities of states are of both spins, and are converged to about 5%, except beside narrow peaks and in dips. Those at the Fermi level are averaged over about 0.1 eV, so beside a steep edge they take in its tail.", "The rest of the states lies in shells that aren't named, such as most elements' outer s, or in no orbital, as between the atoms. Most metals' empty p shells aren't projected on, so their neighbours' counts and shares take in part of that weight.", "The remaining notes are on the crystal's structure and ground state.", "r²SCAN puts the magnetic metals Cr, Fe and Co too low in energy beside many of their compounds, so one that has been made can seem unstable, most of all where that element is among its competing phases.", "r²SCAN can give a metal moments that are too large, or that the real one lacks, and can choose the wrong order."], "caution": "The crystal's structure or ground state is in some doubt; see the notes after the results.", "values": {"filled_shells": {"Co 3d": {"electrons_per_atom": 7.6, "centre_eV": -2.9, "lower_mark_eV": -5.0, "upper_mark_eV": -0.7}, "Rh 4d": {"electrons_per_atom": 8.2, "centre_eV": -3.03, "lower_mark_eV": -5.4, "upper_mark_eV": -0.7}}, "states_at_the_fermi_level_per_eV_per_atom": 1.05, "mean_states_per_eV_per_atom_in_ranges_from_the_fermi_level": {"−1.5 to 0 eV": 1.36, "−0.3 to 0 eV": 1.25, "0 to 0.3 eV": 1.09, "0 to 1.5 eV": 1.08}, "shares_at_the_fermi_level_percent": {"Rh 4d": 72, "Co 3d": 22, "the rest": 6}, "states_at_the_fermi_level_per_eV_per_atom_of_its_element": {"Co 3d": 1.04, "Rh 4d": 0.97}}, "structure": {"cell": {"a": 4.608, "c": 6.499}, "sites": [["Co", "2c", "1/3", "2/3", 0], ["Rh", "1a", 0, 0, 0], ["Rh", "6k", 0.3346, 0, 0.3261]], "relaxed_in": "r²SCAN", "starting_structure": "a calculated one from the Alexandria database"}, "ground_state": {"method": "r²SCAN", "program": "our DFT code", "energy_above_hull_meV_per_atom": 43, "magnetic_order": "antiferromagnetic"}, "notes_on_the_results": {"notes": ["Within 1.5 eV of the Fermi level the density of states, per eV and atom and averaged over about 0.1 eV, is highest (1.81) at +0.85 eV. Within 1.5 eV of the Fermi level it is lowest (0.25) at the upper end of that range.", "The remaining notes are on the crystal's structure and ground state.", "The ground state leaves out spin–orbit coupling, which is strong on Rh, and can change or remove the moments, and with them the order and any gap."]}, "run_times": {"this_property": ["Our DFT code, r²SCAN single point with density of states (18 atoms, 243 k-points, 1,445-point k-mesh for the density of states, spin-polarised): 54 s on 16 vCPUs (AMD EPYC)."]}}